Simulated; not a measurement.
{"formula": "CdRuO4", "space_group": "P2/c", "property": "refractive index and optical absorption", "method": {"name": "r²SCAN by independent particles, moved to HSE06's gap, without excitons, local fields, phonons or spin–orbit coupling", "program": "dft", "known_error": "We have no test on magnets, and in our tests on 54 other crystals with direct gaps over 1.2 eV, it missed the refractive index measured below the gap by 3% on average."}, "notes": ["The onsets share the error of HSE06's gap. In our one test on a magnet of a 4d or 5d metal HSE06's gap was about 2 eV wider than the measured one, and in 44 magnetic insulators of 3d metals it missed by 0.7 eV on average.", "The remaining notes are on the crystal's structure and ground state.", "r²SCAN can choose the wrong magnetic order, or give one to a crystal that really has none."], "caution": "Some of these results are doubtful; see the notes after them.", "values": {"refractive_index_at_long_wavelengths": 3.36, "electronic_permittivity": 11.3, "refractive_index_at_589_nm": 3.34, "refractive_index_at_589_nm_by_polarisation": {"at 6° from b": 2.68, "at 4° from a": 2.81, "nearly perpendicular to the ab plane": 4.33}, "birefringence_at_long_wavelengths": 0.425, "birefringence_at_589_nm": 1.657, "abbe_number": null, "onset_of_direct_absorption_at_1_per_μm_eV": 1.33, "onset_above_band_gap_eV": 0.13, "onset_of_direct_absorption_at_10_per_μm_eV": 1.35, "direct_absorption_at_589_nm_per_μm": 36, "efficiency_of_an_ideal_solar_cell_0.5_μm_thick_by_direct_absorption_percent": 29.3}, "structure": {"cell": {"a": 4.997, "b": 5.704, "c": 5.188, "beta": 93.36}, "sites": [["Cd", "2e", 0, 0.1888, 0.25], ["Ru", "2f", 0.5, 0.6584, 0.25], ["O", "4g", 0.2472, 0.1446, 0.6239], ["O", "4g", 0.3064, 0.3928, 0.061]], "relaxed_in": "r²SCAN", "starting_structure": "a calculated one from the Open Quantum Materials Database"}, "ground_state": {"method": "r²SCAN", "program": "dft", "energy_above_hull_meV_per_atom": 77, "magnetic_order": "antiferromagnetic"}, "notes_on_the_results": {"notes": ["Every transition is moved up by 1.17 eV, which makes the least direct gap 1.33 eV, as in HSE06. The band gap in HSE06 is 1.20 eV, and without phonons nothing is absorbed between the two.", "The transition across r²SCAN's least direct gap is weak: its Kane energy 2|p|²/m is 0.08 eV, as a mean over polarisations. No transition at that point up to 3.0 eV higher has a mean Kane energy of 1 eV. But absorption is strong just above that gap, so the transition across the least direct gap doesn't describe the edge.", "The polarisations' onsets lie close together: their spread, from where one reaches 1 per μm to where all do, is 0.06 eV.", "Up to 8 eV, the mean ε₂, smoothed by 0.1 eV, has peaks of 15 at 1.6 eV, 9.8 at 2.1 eV and 8.5 at 4.0 eV.", "Light of 589 nm lies above the direct gap, so the index there is the real part of a complex one, which we haven't tested and which can change fast with the wavelength. The mean index doesn't rise from 656 nm to 486, where it is 3.05 and 2.73, so it has no Abbe number.", "Sunlight (AM1.5G) offers 40.0 mA/cm² above the band gap of 1.20 eV, of which a film 500 nm thick on a mirror, with no reflection at its front, absorbs 35.3 by direct transitions. With only the radiative loss of a perfect absorber with that gap, a film's efficiency would be 29.3%. That is as uncertain as the absorption near the edge.", "The shift exceeds the gap that it corrects, so the strength of the absorption near the edge is uncertain. Where that absorption is strong, the index is uncertain too, even at long wavelengths. In a magnet one shift for all transitions is crude, and those within an ion's own shell, which colour many such crystals, are missing. Its magnetic order, with its orbitals, has less symmetry than the given structure, and so adds to any difference between polarisations. Domains, or warmth, would average that part out.", "HSE06 can hold up moments and open a false gap in a compound of a 4d or 5d metal that is really a metal, as many ruthenates and molybdates are.", "The remaining notes are on the crystal's structure and ground state.", "In its magnetic order, a distortion strains the crystal by up to 0.4% and shifts atoms by up to 0.03 Å, which is averaged out in the structure that is given.", "Without a U, the gap in r²SCAN of a compound with moments on an open d shell can be several times too narrow.", "The ground state leaves out spin–orbit coupling, which is strong on Ru, and can change or remove the moments, and with them the order and any gap."]}, "run_times": {"this_property": ["HSE06 single point with band energies (24 atoms, 24 k-points, bands at 8 k-points, spin-polarised): 51 s on 16 vCPUs (AMD EPYC).", "r²SCAN single point with independent-particle optics (24 atoms, 128 k-points, 207 bands, k·p interpolation between the k-points, spin-polarised): 2.8 min on 16 vCPUs (Intel Xeon).", "r²SCAN single point with independent-particle optics (24 atoms, 128 k-points, 1 k-point for the optics, 48 empty bands, spin-polarised): 60 s on 16 vCPUs (Intel Xeon).", "Together these used 74 vCPU-minutes."]}}